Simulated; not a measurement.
{"formula": "BaCa2SnBr8", "space_group": "P2/m", "property": "Bader charges", "method": {"name": "r²SCAN+rVV10, with Bader's analysis of the density", "program": "our DFT code", "known_error": "In our tests on over 100 crystals, our DFT code's and VASP's mean charges of an element differed by 0.01 e in the median, and by about 0.3 e at most, in perchlorates, where our DFT code's match a calculation with all the electrons."}, "notes": ["Sites are numbered by element in the order of the structure's list, and are given only where an element's atoms differ by 0.05 e or more.", "A Bader charge is not an oxidation state: in a salt it's usually smaller, and in an alloy it also counts how the atoms share the space.", "Our own script averages the atoms' charges, and gives any maximum of the density on a bond between two like atoms of a non-metal or metalloid to those atoms.", "The values leave out spin–orbit coupling.", "The remaining notes are on the crystal's structure and ground state.", "The gap of a halide in r²SCAN+rVV10 is typically 25 to 35% too narrow, by our tests.", "With spin–orbit coupling a gap in r²SCAN+rVV10 is usually too narrow, so it needn't be nearer the real one than the gap without."], "values": {"mean_charges_e": {"Ba": 1.57, "Ca": 1.58, "Sn": 1.23, "Br": -0.74}, "charges_of_unlike_sites_e": {"Br1": -0.79, "Br2": -0.74, "Br3": -0.72}, "mean_basin_volumes_Å3": {"Ba": 28.0, "Ca": 14.1, "Sn": 23.5, "Br": 42.1}}, "structure": {"cell": {"a": 6.751, "b": 8.923, "c": 7.015, "beta": 90.38}, "sites": [["Ba", "1a", 0, 0, 0], ["Ca", "2l", 0.5, 0.2562, 0.5], ["Sn", "1b", 0, 0.5, 0], ["Br", "2m", 0.2662, 0, 0.6273], ["Br", "2n", 0.2567, 0.5, 0.6486], ["Br", "4o", 0.2649, 0.2666, 0.1563]], "relaxed_in": "r²SCAN+rVV10", "starting_structure": "a calculated one from the Alexandria database"}, "ground_state": {"method": "r²SCAN+rVV10", "program": "our DFT code", "energy_above_hull_meV_per_atom": 63, "magnetic_order": "none"}, "run_times": {"this_property": ["Our DFT code, r²SCAN+rVV10 single point with Bader charges (12 atoms, 96 k-points): 13 s on 16 vCPUs (Intel Xeon)."]}}